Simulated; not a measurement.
{"formula": "PdSiSeS2", "space_group": "C2/m", "property": "band gap under pressure", "method": {"name": "r²SCAN+rVV10, from cells of slightly less and more volume with the shape and atoms relaxed, at 0 K", "program": "dft", "known_error": "In our tests of r²SCAN on nine mostly stiff crystals without moments, the gap's dE/d ln V was on average 1.0 eV from the measured one and its dE/dP 7 meV per GPa, though a soft crystal's error per GPa can be many times that."}, "notes": ["Its molecules, chains or layers are only weakly bound to one another, so the modulus, and any slope per GPa, is rough.", "The remaining notes are on the crystal's structure and ground state.", "The gap in r²SCAN+rVV10 is typically 20 to 30% too narrow, by our tests."], "caution": "Some of these results are doubtful; see the notes after them.", "structure": {"cell": {"a": 14.176, "b": 3.437, "c": 9.338, "beta": 107.19}, "sites": [["Pd", "4i", 0.1136, 0, 0.484], ["Si", "4i", 0.4137, 0, 0.1939], ["Se", "4i", 0.4177, 0, 0.7092], ["S", "4i", 0.1267, 0, 0.953], ["S", "4i", 0.3258, 0, 0.3427]], "relaxed_in": "r²SCAN+rVV10", "starting_structure": "a calculated one from the Open Quantum Materials Database"}, "values": {"gap_slope_with_pressure_meV_per_GPa": -63.4, "gap_slope_with_log_volume_eV": 1.45, "least_direct_gap_slope_with_log_volume_eV": 0.98, "hydrostatic_bulk_modulus_GPa": 22.8}, "ground_state": {"method": "r²SCAN+rVV10", "program": "dft", "energy_above_hull_meV_per_atom": 36, "band_gap_eV": 1.27, "magnetic_order": "none"}, "notes_on_the_results": {"notes": ["With 2% less and more volume (steps of 0.02 in ln V), and the shape and atoms relaxed, the pressure changes by +0.51 and −0.40 GPa, which is a bulk modulus of 22.8 GPa. Each 1% of volume changes a by 0.46%, b by 0.07% and c by 0.47%, and the angles too.", "The r²SCAN+rVV10 gap changes by −29 meV when squeezed and by +29 meV when stretched, so dE/d ln V is 1.45 eV and dE/dP is −63.4 meV per GPa.", "The least direct gap changes by −19 meV when squeezed and by +20 meV when stretched, so its dE/d ln V is 0.98 eV and its dE/dP is −42.9 meV per GPa.", "A slope of under 1 eV in the volume is within the method's error, so even its sign is unsure."]}, "run_times": {"this_property": ["r²SCAN+rVV10 relaxation in a fixed cell, 9 runs (10 atoms, 225 k-points): from 9 s (1 step) to 26 s (7 steps) on 16 vCPUs (AMD EPYC), summing to 2.3 min.", "r²SCAN+rVV10 single point with band energies, 3 runs (10 atoms, 60 k-points): from 7 s (bands at 60 k-points) to 8 s (bands at 53 k-points) on 16 vCPUs (AMD EPYC), summing to 22 s.", "Together these used 43 vCPU-minutes."]}}